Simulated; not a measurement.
{"material": "amorphous TiO₂", "defect": "interstitial C", "method": "These results are calculated by density functional theory, in the hybrid HSE06 unless a key names another functional. The film is modelled by 6 periodic cells, with no surface, which were chosen from 8 for a low energy and a wide gap. First the learned potential PET-MAD-S 1.6 quenched them from the melt at about 50 K/ps, with springs to keep hot anions from pairing. r²SCAN then aged each by keeping whichever of over 100 local disturbances lowered it, and r²SCAN+rVV10 relaxed it to zero stress. Plain r²SCAN then relaxed its atoms once more. Each site is a random hollow of a cell. The film only relaxes about the defect, and isn't melted or annealed with it, so an impurity that was there during growth may be bonded otherwise. The search can move the defect by a bond or more, and to another place at each charge. Our plane-wave PAW DFT code relaxed each charge at fixed volume and spin, first in r²SCAN (500 eV) from distorted starts and from the neighbouring charges' structures, and then in HSE06 (450 eV) from the best of those, at Γ. Spin–orbit coupling and zero-point motion are left out. Charged cells have Kumagai and Oba's correction, and vertical levels that of Gake et al., both in our own code, with the film's dielectric constants from perturbation theory in r²SCAN, at Γ in one to three of its cells. A carrier that is trapped away from the defect gets a point charge of its own, even in a neutral cell. Where such a neutral has one pair and no spin, the defect's point charge is shifted by the dipole of the ions' moves. With a distant carrier the correction is rough, and can be off by more than the error stated below.", "known_error": "In our tests, mostly on vacancies, H and main-group guests in oxides and nitrides, a site's thermodynamic level in HSE06 moved by 0.05 eV in VASP at the same structures (root mean square), by 0.2 in a cell four times as large, and by 0.2 with 60% more starts, which moved a mean of six sites by 0.1. Most hardly moved, and a few by 1 eV or more. Those starts moved HSE06's vertical levels by 0.4 eV, and formation energies in both HSE06 and r²SCAN by 0.2, apart from two sites in Si₃N₄. Where we compared them, HSE06's gaps of such cells lay from about 1.5 eV under measured ones (SiO₂ and AlN) to about 1 over (Nb₂O₅), so whether a level near an edge is in a real film's gap isn't settled.", "check_against_measurements": "In HSE06, eleven vertical levels in amorphous oxides were 0.9 eV from measured absorption, photoemission and detrapping energies (root mean square), which misses our bar of 0.6, though an absorption also has the attraction that these leave out. The error in a change was 1.2 eV, against 2.1 for predicting none. HSE06's thermodynamic levels in two silicate glasses failed against redox potentials in melts: under 80% of pairs were in order, and changes were worse than predicting none. A melt compensates each charge and these cells don't, and the errors follow the defect's charge, by about 1 eV for each unit.", "definitions": "A level is the Fermi level at which two relaxed charges are equal in energy, whatever barrier lies between them. A vertical level keeps the atoms of its first charge, and has no attraction between electron and hole. Each method's edges are its own highest filled and lowest empty levels of the same cell with nothing added. They can be tail states, and they and the film's own traps can lie on the miscoordinated atoms that a fast quench leaves. U is the level at which a charge gains an electron less that at which it loses one. It is given only at sites where every carrier is on or beside the defect, and the spin on the C changes in both steps with no bond between anions made or broken, so its mean needn't be the difference of the mean levels. A carrier counts as spread if under about half of it lies in a sphere of 15 atoms' volume. So small a cell can't hold a shallow, hydrogen-like state. A state with no unpaired electron is spin-restricted. Some vertical levels' final states were also tried with two unpaired electrons, of parallel or opposed spins, and the lowest that is on or beside the defect counts. Each method has its own state of each charge, which is the lowest that it found before any correction, except that one with a spread carrier has to be 0.7 eV lower to count, and one with a carrier trapped elsewhere 0.5 eV. Charges that weren't tried can be lower, as the film itself can trap further carriers. A bond is any contact within 0.45 Å of the covalent radii's sum that no third atom bridges at over 80°. But two cations, or two anions, that have two N or O neighbours in common count as bonded only if they share a filled orbital near the gap. Formation energies have the Fermi level at the method's own valence edge, and exchange atoms with graphite. They leave out what the glass itself gained, where undoing the defect shows a gain. If the C held all the change, its formal valence would be the charge. An atom's spin or share is that in its Voronoi cell. Where a state lists contacts between the film's cations, two that have an N or O neighbour in common appear only if they share a filled orbital near the gap. A real bond can be missing from that list.", "charges_tried": ["+4", "+3", "+2", "+1", "0", "−1", "−2", "−3", "−4"], "site": "2 of 6", "place_angstrom": [0.49, 8.72, 9.52], "the_host_cells_atoms_by_number_of_bonds_in_r2scan": {"O": {"2": 16, "3": 46, "4": 10}, "Ti": {"5": 8, "6": 26, "7": 2}}, "structure_before_relaxing_made_from_the_r2scan_host": {"lattice_angstrom": [[10.793, -0.065, -0.27], [-0.067, 10.968, -0.284], [-0.276, -0.288, 10.715]], "positions_angstrom": {"O1": [7.68, 6.9, 1.8], "O2": [7.91, 8.21, 5.47], "O3": [10.62, 1.47, -0.19], "O4": [2.48, 8.18, 9.56], "O5": [7.06, 0.1, 5.81], "O6": [9.34, 9.24, 10.44], "O7": [0.48, 2.34, 2.52], "O8": [8.64, 2.74, 4.87], "O9": [9.69, 10.28, 5.7], "O10": [10.11, 0.92, 4.14], "O11": [2.57, 9.88, 7.36], "O12": [8.84, 8.46, 7.78], "O13": [8.07, 4.98, 10.7], "O14": [4.33, 8.24, 6.93], "O15": [4.32, 9.82, 9.29], "O16": [4.97, 2.05, 4.67], "O17": [9.86, 8.01, 3.84], "O18": [8.25, 10.81, 8.24], "O19": [2.88, 0.3, 4.16], "O20": [3.62, 3.24, 7.32], "O21": [2.43, 6.11, 8.13], "O22": [8.29, 9.58, 2.93], "O23": [10.29, 6.23, 5.7], "O24": [3.7, 8.66, 4.06], "O25": [3.19, 6.56, 1.28], "O26": [7.42, 1.4, 3.32], "O27": [0.3, 3.58, 5.52], "O28": [8.16, 3.48, 1.76], "O29": [2.38, 2.29, 10.95], "O30": [8.43, 4.74, 6.47], "O31": [6.6, 2.62, 6.76], "O32": [1.12, 6.57, 0.01], "O33": [5.7, 4.17, 8.3], "O34": [7.05, 7.51, 9.61], "O35": [1.03, 5.68, 3.93], "O36": [1.36, 1.11, 6.26], "O37": [6.39, 9.19, 7.71], "O38": [5.96, 7.65, 3.84], "O39": [5.81, 10.2, 2.46], "O40": [5.01, 2.38, 9.98], "O41": [9.69, 2.17, 7.36], "O42": [9.18, 0.67, 1.75], "O43": [7.97, 2.4, 9.58], "O44": [7.0, 10.34, -0.1], "O45": [4.77, 6.48, 9.31], "O46": [5.75, 0.61, 8.55], "O47": [2.72, 3.16, 4.46], "O48": [0.59, 8.34, 7.14], "O49": [8.39, 5.83, 3.86], "O50": [1.73, 4.38, 1.92], "O51": [5.93, 4.85, 0.42], "O52": [4.22, 0.58, 0.74], "O53": [0.42, 10.17, 2.49], "O54": [2.4, 7.18, 5.72], "O55": [1.58, -0.3, 0.36], "O56": [0.13, 0.1, 8.54], "O57": [4.55, 3.57, 2.22], "O58": [5.46, 7.79, 1.02], "O59": [10.3, 5.99, 1.4], "O60": [1.02, 9.45, 4.84], "O61": [9.71, 6.04, 8.53], "O62": [3.93, 5.65, 4.1], "O63": [3.25, 9.34, 1.69], "O64": [4.84, 5.87, 6.65], "O65": [3.21, 4.57, 9.9], "O66": [4.19, 0.79, 6.79], "O67": [9.92, 4.03, 3.16], "O68": [1.45, 7.81, 3.03], "O69": [10.62, 3.69, 10.07], "O70": [6.11, 4.32, 4.86], "O71": [7.11, 6.44, 7.26], "O72": [6.73, 1.64, 0.95], "Ti73": [6.8, 1.71, 5.08], "Ti74": [9.37, 1.26, 8.88], "Ti75": [3.12, 1.49, 5.43], "Ti76": [2.88, 6.72, -0.52], "Ti77": [1.0, 2.9, 0.78], "Ti78": [0.69, 7.38, 4.84], "Ti79": [9.46, 4.66, 4.98], "Ti80": [4.55, 10.14, 7.52], "Ti81": [5.34, 11.38, 10.14], "Ti82": [0.75, 10.3, 6.89], "Ti83": [3.88, 4.9, 8.06], "Ti84": [4.17, 7.09, 5.09], "Ti85": [10.0, 9.93, 3.7], "Ti86": [7.85, 7.73, 3.62], "Ti87": [5.73, 7.37, 8.01], "Ti88": [4.15, 3.65, 0.41], "Ti89": [9.19, 2.19, 3.0], "Ti90": [4.51, 3.84, 3.96], "Ti91": [1.5, 6.31, 1.97], "Ti92": [8.02, 9.75, 6.44], "Ti93": [6.54, 4.63, 6.6], "Ti94": [3.15, 10.07, -0.01], "Ti95": [9.02, 6.75, 7.08], "Ti96": [10.62, 10.78, 0.53], "Ti97": [1.13, 3.84, 3.64], "Ti98": [7.22, 3.37, 0.14], "Ti99": [9.9, 5.3, 10.18], "Ti100": [4.94, 8.68, 2.54], "Ti101": [7.38, 0.04, 2.01], "Ti102": [5.18, 2.3, 7.91], "Ti103": [2.29, 7.95, 7.55], "Ti104": [6.54, 6.63, 0.21], "Ti105": [10.45, 1.89, 5.76], "Ti106": [2.18, 9.62, 3.31], "Ti107": [7.88, 9.18, 9.34], "Ti108": [8.73, 5.3, 2.02], "C109": [0.49, 8.72, 9.52]}}, "gap_in_hse06_ev": 4.27, "gap_in_r2scan_ev": 3.01, "levels": [{"charges": "+4/+3", "above_valence_edge_in_hse06_ev": 3.25, "below_conduction_edge_in_hse06_ev": 1.03, "above_valence_edge_in_r2scan_ev": 2.65, "notes_on_hse06": ["Here a carrier lies mainly on the film's atoms beyond the defect's first neighbours at charge +3, in a trap that the film has anyway or that the defect made."]}, {"charges": "+3/+2", "above_valence_edge_in_hse06_ev": 3.14, "below_conduction_edge_in_hse06_ev": 1.13, "above_valence_edge_in_r2scan_ev": 2.27, "notes_on_hse06": ["Here a carrier lies mainly on the film's atoms beyond the defect's first neighbours at charge +3, in a trap that the film has anyway or that the defect made."]}, {"charges": "+2/+1", "above_valence_edge_in_hse06_ev": 3.55, "below_conduction_edge_in_hse06_ev": 0.72, "above_valence_edge_in_r2scan_ev": 2.82, "notes_on_hse06": ["Here a carrier lies mainly on the film's atoms beyond the defect's first neighbours at charge +1, in a trap that the film has anyway or that the defect made."]}, {"charges": "+1/0", "above_valence_edge_in_hse06_ev": 3.64, "below_conduction_edge_in_hse06_ev": 0.63, "above_valence_edge_in_r2scan_ev": 2.9, "notes_on_hse06": ["Here a carrier lies mainly on the film's atoms beyond the defect's first neighbours at charge +1 and 0, in a trap that the film has anyway or that the defect made."]}, {"charges": "0/−1", "above_valence_edge_in_hse06_ev": 3.76, "below_conduction_edge_in_hse06_ev": 0.52, "above_valence_edge_in_r2scan_ev": 2.95, "notes_on_hse06": ["Here a carrier lies mainly on the film's atoms beyond the defect's first neighbours at charge 0 and −1, in a trap that the film has anyway or that the defect made."]}, {"charges": "−1/−2", "above_valence_edge_in_hse06_ev": 3.77, "below_conduction_edge_in_hse06_ev": 0.5, "above_valence_edge_in_r2scan_ev": 3.03, "notes_on_hse06": ["Here a carrier lies mainly on the film's atoms beyond the defect's first neighbours at charge −1 and −2, in a trap that the film has anyway or that the defect made."]}, {"charges": "−2/−3", "above_valence_edge_in_hse06_ev": null, "below_conduction_edge_in_hse06_ev": null, "notes_on_hse06": ["Here there is no value, as our model of point charges can't reliably place the carriers of charge −3."]}, {"charges": "−3/−4", "above_valence_edge_in_hse06_ev": null, "below_conduction_edge_in_hse06_ev": null, "notes_on_hse06": ["Here there is no value, as our model of point charges can't reliably place the carriers of charge −3 and −4."]}, {"charges": "+4/+2", "above_valence_edge_in_hse06_ev": 3.2, "below_conduction_edge_in_hse06_ev": 1.08, "above_valence_edge_in_r2scan_ev": 2.46}, {"charges": "−2/−4", "above_valence_edge_in_hse06_ev": null, "below_conduction_edge_in_hse06_ev": null, "notes_on_hse06": ["Here there is no value, as our model of point charges can't reliably place the carriers of charge −4."]}], "vertical_levels": [{"from_charge": "+2", "to_charge": "+3", "above_valence_edge_in_hse06_ev": 0.25, "below_conduction_edge_in_hse06_ev": 4.02}], "states_in_hse06": [{"charge": "+4", "unpaired_electrons": 0, "lowest_of_the_charges_tried_at_fermi_levels": "unknown, as one charge has no reliable energy", "formation_energy_in_r2scan_ev": -7.84, "correction_included_in_hse06_ev": 0.93, "bonds_of_the_added_C": "O at 1.26, O at 1.29, O at 1.29 Å", "unpaired_electrons_tried_in_either_method": [0], "starts": {"HSE06": 1, "r²SCAN": 9}, "largest_force_ev_per_angstrom": 0.024, "relaxed_positions_of_atoms_that_moved_over_0.15_angstrom": {"O2": [7.67, 8.51, 5.33], "O3": [10.75, 1.41, -0.28], "O4": [1.91, 8.43, 9.33], "O5": [7.15, 0.22, 5.82], "O8": [8.49, 2.67, 4.85], "O11": [2.57, 9.84, 7.09], "O13": [7.97, 5.25, 10.69], "O14": [4.32, 8.35, 7.28], "O15": [4.03, 10.46, 9.5], "O17": [9.8, 8.01, 4.01], "O18": [8.44, 10.83, 8.36], "O19": [2.87, 0.14, 4.28], "O20": [3.64, 3.39, 7.53], "O21": [2.56, 6.26, 8.26], "O22": [8.42, 9.53, 2.82], "O24": [3.61, 8.44, 3.91], "O25": [3.07, 6.79, 1.31], "O26": [7.3, 1.37, 3.15], "O27": [0.18, 3.41, 5.48], "O28": [7.99, 3.58, 1.53], "O29": [2.58, 1.65, 11.33], "O35": [0.89, 5.6, 3.91], "O36": [1.27, 0.98, 6.29], "O37": [6.42, 9.32, 7.77], "O38": [5.84, 7.43, 3.82], "O39": [5.95, 10.0, 2.83], "O40": [5.16, 2.47, 10.06], "O41": [9.8, 1.86, 7.48], "O43": [8.71, 3.44, 9.4], "O44": [7.18, 10.4, -0.03], "O45": [4.96, 6.51, 9.31], "O48": [0.63, 8.18, 6.8], "O50": [1.87, 4.3, 1.99], "O51": [5.93, 5.0, 0.45], "O52": [5.3, 0.8, 1.2], "O54": [2.49, 7.09, 5.64], "O55": [1.67, -0.61, 0.27], "O56": [0.64, -0.9, 8.92], "O58": [5.48, 7.95, 0.96], "O59": [10.29, 5.66, 1.3], "O62": [3.78, 5.5, 3.97], "O63": [3.41, 9.83, 1.76], "O65": [3.2, 4.66, 10.07], "O66": [4.08, 0.88, 6.93], "O67": [9.75, 3.93, 3.14], "O68": [1.3, 7.77, 3.01], "O69": [11.11, 3.61, 10.09], "O72": [7.76, 1.91, -0.48], "Ti74": [9.18, 1.56, 9.15], "Ti76": [2.7, 6.76, -0.44], "Ti77": [1.24, 2.82, 0.85], "Ti80": [4.43, 10.27, 7.66], "Ti81": [5.9, 11.51, 10.01], "Ti82": [0.79, 10.08, 6.67], "Ti83": [4.0, 5.03, 8.19], "Ti84": [4.29, 6.84, 4.88], "Ti87": [5.87, 7.47, 8.02], "Ti88": [4.49, 3.89, 0.47], "Ti94": [3.6, 11.21, 0.47], "Ti95": [9.08, 6.61, 7.14], "Ti98": [7.41, 3.78, -0.22], "Ti99": [9.85, 4.93, 10.06], "Ti101": [7.38, -0.23, 2.18], "Ti103": [2.42, 7.85, 7.3], "Ti104": [6.58, 6.84, 0.16], "Ti105": [10.38, 1.69, 5.81], "Ti106": [2.22, 9.51, 3.21], "Ti107": [8.14, 9.22, 9.27], "C109": [1.25, 9.51, 9.54]}}, {"charge": "+3", "unpaired_electrons": 1, "carriers": "some trapped elsewhere in the film", "lowest_of_the_charges_tried_at_fermi_levels": "unknown, as one charge has no reliable energy", "formation_energy_in_r2scan_ev": -5.19, "correction_included_in_hse06_ev": 0.58, "bonds_of_the_added_C": "O at 1.26, O at 1.29, O at 1.29 Å", "atoms_with_most_spin": [{"atom": "Ti80", "spin": 0.85, "from_the_added_atom_angstrom": 3.8, "bonds": "O at 2.00, O at 2.00, O at 2.01, O at 2.05, O at 2.08, O at 2.28 Å"}], "unpaired_electrons_tried_in_either_method": [1], "starts": {"HSE06": 2, "r²SCAN": 19}, "largest_force_ev_per_angstrom": 0.016, "relaxed_positions_of_atoms_that_moved_over_0.15_angstrom": {"O2": [7.66, 8.51, 5.33], "O3": [10.75, 1.44, -0.29], "O4": [1.94, 8.47, 9.34], "O8": [8.49, 2.67, 4.85], "O10": [9.98, 0.9, 4.06], "O11": [2.53, 9.82, 7.02], "O13": [7.97, 5.25, 10.69], "O14": [4.35, 8.31, 7.18], "O15": [4.05, 10.53, 9.59], "O17": [9.79, 8.01, 3.99], "O18": [8.46, 10.83, 8.34], "O19": [2.86, 0.15, 4.28], "O20": [3.6, 3.42, 7.59], "O21": [2.57, 6.29, 8.28], "O22": [8.4, 9.55, 2.81], "O24": [3.6, 8.46, 3.91], "O25": [3.07, 6.82, 1.32], "O26": [7.29, 1.38, 3.15], "O27": [0.17, 3.42, 5.47], "O28": [7.99, 3.57, 1.53], "O29": [2.64, 1.74, 11.31], "O31": [6.47, 2.68, 6.7], "O33": [5.83, 4.23, 8.36], "O35": [0.89, 5.61, 3.9], "O36": [1.25, 1.0, 6.28], "O37": [6.5, 9.28, 7.81], "O38": [5.84, 7.43, 3.83], "O39": [5.95, 9.99, 2.83], "O40": [5.17, 2.48, 10.07], "O41": [9.78, 1.87, 7.47], "O43": [8.71, 3.44, 9.4], "O44": [7.18, 10.38, -0.04], "O45": [4.97, 6.54, 9.31], "O46": [5.82, 0.72, 8.44], "O48": [0.62, 8.17, 6.8], "O50": [1.87, 4.32, 1.99], "O52": [5.37, 0.84, 1.24], "O55": [1.69, -0.56, 0.27], "O56": [0.65, -0.86, 8.92], "O58": [5.49, 7.95, 0.97], "O59": [10.29, 5.67, 1.29], "O62": [3.79, 5.53, 3.99], "O63": [3.42, 9.83, 1.76], "O65": [3.2, 4.7, 10.09], "O66": [4.06, 0.99, 6.9], "O67": [9.76, 3.93, 3.12], "O68": [1.29, 7.78, 3.0], "O69": [11.13, 3.63, 10.09], "O72": [7.77, 1.91, -0.49], "Ti74": [9.16, 1.56, 9.15], "Ti76": [2.71, 6.79, -0.43], "Ti77": [1.26, 2.84, 0.84], "Ti80": [4.45, 10.26, 7.57], "Ti81": [5.88, 11.49, 9.99], "Ti82": [0.79, 10.08, 6.66], "Ti83": [4.01, 5.05, 8.2], "Ti84": [4.29, 6.87, 4.9], "Ti87": [5.88, 7.48, 8.01], "Ti88": [4.47, 3.87, 0.47], "Ti89": [9.04, 2.13, 2.96], "Ti94": [3.64, 11.26, 0.48], "Ti95": [9.09, 6.61, 7.13], "Ti98": [7.4, 3.77, -0.22], "Ti99": [9.85, 4.94, 10.06], "Ti101": [7.34, -0.21, 2.15], "Ti103": [2.42, 7.87, 7.29], "Ti104": [6.59, 6.83, 0.15], "Ti105": [10.36, 1.69, 5.8], "Ti107": [8.14, 9.2, 9.24], "C109": [1.28, 9.56, 9.54]}}, {"charge": "+2", "unpaired_electrons": 0, "carriers": "on or beside the defect", "lowest_of_the_charges_tried_at_fermi_levels": "unknown, as one charge has no reliable energy", "formation_energy_in_r2scan_ev": -2.92, "correction_included_in_hse06_ev": 0.3, "bonds_of_the_added_C": "O at 1.24, O at 1.29, Ti at 2.04 Å", "other_minima": [{"uncorrected_energy_over_this_in_hse06_ev": 0.31, "unpaired_electrons": 2, "carriers": "some trapped elsewhere in the film"}, {"uncorrected_energy_over_this_in_hse06_ev": 0.35, "unpaired_electrons": 0}], "unpaired_electrons_tried_in_either_method": [0, 2], "starts": {"HSE06": 4, "r²SCAN": 32}, "largest_force_ev_per_angstrom": 0.024, "relaxed_positions_of_atoms_that_moved_over_0.15_angstrom": {"O9": [9.84, 10.33, 5.81], "O11": [2.7, 9.82, 7.13], "O15": [4.45, 9.76, 9.19], "O18": [8.4, 10.85, 8.35], "O41": [9.87, 2.0, 7.47], "O43": [7.8, 2.5, 9.59], "O48": [0.73, 8.3, 7.02], "O52": [4.18, 0.56, 0.59], "O55": [1.45, -0.37, 0.28], "O56": [0.72, -0.24, 8.84], "O69": [10.43, 3.64, 10.12], "Ti74": [9.18, 1.48, 9.04], "Ti75": [3.23, 1.44, 5.32], "Ti80": [4.68, 10.15, 7.43], "Ti82": [0.98, 10.19, 6.6], "Ti94": [3.31, 10.0, -0.22], "Ti96": [10.41, 10.81, 0.65], "Ti98": [7.11, 3.44, 0.26], "Ti103": [2.43, 7.86, 7.45], "Ti106": [2.23, 9.56, 3.18], "C109": [1.44, 10.47, 9.47]}}, {"charge": "+1", "unpaired_electrons": 1, "carriers": "some trapped elsewhere in the film", "lowest_of_the_charges_tried_at_fermi_levels": "unknown, as one charge has no reliable energy", "formation_energy_in_r2scan_ev": -0.1, "correction_included_in_hse06_ev": 0.18, "bonds_of_the_added_C": "O at 1.23, O at 1.30, Ti at 2.04 Å", "atoms_with_most_spin": [{"atom": "Ti97", "spin": 0.78, "from_the_added_atom_angstrom": 6.1, "bonds": "O at 1.96, O at 1.99, O at 2.00, O at 2.06, O at 2.07, O at 2.12 Å"}], "other_minima": [{"uncorrected_energy_over_this_in_hse06_ev": 0.07, "unpaired_electrons": 1}], "unpaired_electrons_tried_in_either_method": [1], "starts": {"HSE06": 5, "r²SCAN": 31}, "largest_force_ev_per_angstrom": 0.028, "relaxed_positions_of_atoms_that_moved_over_0.15_angstrom": {"O7": [0.34, 2.26, 2.43], "O9": [9.82, 10.29, 5.8], "O11": [2.72, 9.82, 7.1], "O15": [4.44, 9.75, 9.21], "O18": [8.38, 10.84, 8.34], "O41": [9.85, 1.99, 7.46], "O43": [7.74, 2.49, 9.59], "O50": [1.58, 4.37, 1.86], "O56": [0.76, -0.18, 8.84], "O69": [10.36, 3.63, 10.06], "Ti74": [9.14, 1.49, 9.02], "Ti75": [3.23, 1.41, 5.34], "Ti76": [2.74, 6.63, -0.55], "Ti80": [4.68, 10.15, 7.44], "Ti82": [0.98, 10.17, 6.61], "Ti88": [4.0, 3.58, 0.4], "Ti94": [3.3, 10.0, -0.2], "Ti96": [10.41, 10.87, 0.67], "Ti98": [7.08, 3.46, 0.27], "Ti101": [7.27, 0.13, 2.06], "Ti106": [2.2, 9.57, 3.17], "C109": [1.46, 10.5, 9.48]}}, {"charge": "0", "unpaired_electrons": 2, "carriers": "some trapped elsewhere in the film", "lowest_of_the_charges_tried_at_fermi_levels": "unknown, as one charge has no reliable energy", "formation_energy_in_r2scan_ev": 2.8, "correction_included_in_hse06_ev": 0.09, "bonds_of_the_added_C": "O at 1.23, O at 1.30, Ti at 2.04 Å", "atoms_with_most_spin": [{"atom": "Ti86", "spin": 0.82, "from_the_added_atom_angstrom": 7.6, "bonds": "O at 1.99, O at 2.03, O at 2.06, O at 2.06, O at 2.07, O at 2.12 Å"}, {"atom": "Ti97", "spin": 0.8, "from_the_added_atom_angstrom": 6.1, "bonds": "O at 1.96, O at 1.99, O at 2.01, O at 2.05, O at 2.08, O at 2.12 Å"}], "other_minima": [{"uncorrected_energy_over_this_in_hse06_ev": 0.21, "unpaired_electrons": 0}], "unpaired_electrons_tried_in_either_method": [0, 2], "starts": {"HSE06": 5, "r²SCAN": 39}, "largest_force_ev_per_angstrom": 0.041, "relaxed_positions_of_atoms_that_moved_over_0.15_angstrom": {"O2": [8.0, 8.3, 5.56], "O5": [7.22, 0.15, 5.89], "O6": [9.33, 9.29, 10.59], "O7": [0.4, 2.24, 2.41], "O9": [9.86, 10.33, 5.82], "O11": [2.75, 9.82, 7.11], "O15": [4.48, 9.72, 9.23], "O18": [8.41, 10.85, 8.38], "O22": [8.34, 9.72, 2.97], "O32": [1.02, 6.49, -0.07], "O38": [5.84, 7.62, 3.95], "O41": [9.86, 2.01, 7.46], "O42": [9.08, 0.78, 1.73], "O43": [7.75, 2.48, 9.58], "O48": [0.73, 8.39, 7.2], "O50": [1.59, 4.39, 1.85], "O56": [0.8, -0.16, 8.85], "O64": [4.76, 5.72, 6.55], "O69": [10.39, 3.63, 10.03], "Ti74": [9.17, 1.51, 9.03], "Ti75": [3.25, 1.42, 5.36], "Ti76": [2.76, 6.64, -0.56], "Ti80": [4.7, 10.14, 7.46], "Ti82": [1.0, 10.17, 6.62], "Ti92": [8.14, 9.76, 6.54], "Ti94": [3.33, 9.98, -0.19], "Ti96": [10.45, 10.91, 0.7], "Ti98": [7.09, 3.44, 0.27], "Ti103": [2.42, 7.87, 7.47], "C109": [1.5, 10.5, 9.49]}}, {"charge": "−1", "unpaired_electrons": 1, "carriers": "some trapped elsewhere in the film", "lowest_of_the_charges_tried_at_fermi_levels": "unknown, as one charge has no reliable energy", "formation_energy_in_r2scan_ev": 5.75, "correction_included_in_hse06_ev": 0.06, "bonds_of_the_added_C": "O at 1.12 Å", "atoms_with_most_spin": [{"atom": "Ti76", "spin": 0.82, "from_the_added_atom_angstrom": 4.9, "bonds": "O at 1.90, O at 2.00, O at 2.04, O at 2.04, O at 2.12, O at 2.17 Å"}, {"atom": "Ti97", "spin": 0.72, "from_the_added_atom_angstrom": 5.5, "bonds": "O at 1.93, O at 1.94, O at 2.05, O at 2.06, O at 2.06, O at 2.10 Å"}, {"atom": "Ti89", "spin": -0.71, "from_the_added_atom_angstrom": 6.7, "bonds": "O at 2.03, O at 2.04, O at 2.06, O at 2.07, O at 2.09, O at 2.13, O at 2.21 Å"}], "other_minima": [{"uncorrected_energy_over_this_in_hse06_ev": 0.02, "unpaired_electrons": 3}, {"uncorrected_energy_over_this_in_hse06_ev": 0.09, "unpaired_electrons": 3}, {"uncorrected_energy_over_this_in_hse06_ev": 0.17, "unpaired_electrons": 3}], "unpaired_electrons_tried_in_either_method": [1, 3], "starts": {"HSE06": 7, "r²SCAN": 60}, "largest_force_ev_per_angstrom": 0.029, "relaxed_positions_of_atoms_that_moved_over_0.15_angstrom": {"O2": [8.01, 8.59, 5.37], "O4": [2.41, 8.14, 9.38], "O5": [7.26, 0.22, 5.99], "O6": [9.28, 9.15, 10.34], "O7": [0.4, 2.17, 2.55], "O8": [8.69, 2.5, 5.02], "O9": [10.0, 10.61, 6.33], "O10": [10.01, 0.53, 4.24], "O17": [9.9, 8.12, 3.71], "O18": [8.28, 10.93, 8.44], "O19": [2.87, 0.2, 3.71], "O20": [3.99, 3.22, 7.33], "O21": [2.42, 6.1, 7.9], "O22": [8.13, 9.42, 2.7], "O23": [10.13, 6.49, 5.83], "O24": [3.72, 8.63, 3.86], "O25": [3.25, 5.82, 1.12], "O26": [7.42, 1.25, 3.38], "O27": [0.23, 3.47, 5.79], "O29": [2.37, 2.59, 11.29], "O33": [5.88, 4.49, 8.29], "O35": [0.7, 5.59, 4.45], "O36": [1.47, 1.02, 6.01], "O40": [5.0, 2.53, 10.18], "O41": [9.73, 2.07, 7.52], "O42": [9.26, 0.32, 1.83], "O43": [7.6, 2.62, 9.53], "O45": [4.65, 6.57, 9.08], "O46": [5.49, 0.78, 8.49], "O48": [0.7, 8.35, 6.8], "O50": [1.38, 4.39, 2.16], "O52": [4.07, 0.57, 0.71], "O53": [0.52, 9.94, 2.09], "O54": [2.48, 7.26, 5.57], "O55": [1.52, -0.32, -0.03], "O56": [1.52, 2.17, 8.64], "O57": [4.73, 3.56, 2.27], "O60": [1.06, 9.52, 4.59], "O61": [9.64, 6.04, 8.67], "O63": [3.23, 9.13, 1.43], "O64": [4.9, 5.95, 6.48], "O65": [3.28, 4.48, 9.6], "O66": [4.19, 0.19, 6.23], "O67": [9.85, 3.99, 3.3], "O68": [1.53, 7.58, 3.03], "O69": [10.46, 3.68, 10.23], "O71": [7.11, 6.58, 7.06], "Ti74": [9.04, 1.59, 9.06], "Ti75": [3.27, 1.25, 5.07], "Ti76": [2.96, 6.65, -0.73], "Ti77": [0.93, 2.93, 0.97], "Ti79": [9.75, 4.8, 5.05], "Ti81": [5.15, 11.49, 10.14], "Ti82": [0.97, 10.24, 6.29], "Ti83": [3.94, 5.02, 7.93], "Ti84": [4.23, 7.03, 4.95], "Ti85": [9.92, 9.91, 3.06], "Ti88": [4.01, 4.14, 0.6], "Ti89": [9.27, 2.05, 3.06], "Ti91": [1.48, 6.2, 1.85], "Ti92": [8.22, 9.88, 6.58], "Ti93": [6.69, 4.69, 6.5], "Ti94": [3.11, 10.02, -0.21], "Ti95": [8.97, 6.78, 7.23], "Ti96": [10.61, 10.7, 0.25], "Ti97": [1.04, 3.64, 3.9], "Ti98": [7.02, 3.42, 0.34], "Ti102": [5.47, 2.64, 8.19], "Ti104": [6.71, 6.65, 0.3], "Ti105": [10.28, 1.72, 5.8], "Ti106": [2.24, 9.45, 3.04], "Ti107": [7.72, 9.24, 9.37], "Ti108": [8.74, 5.25, 2.16], "C109": [2.38, 12.54, 8.53]}}, {"charge": "−2", "unpaired_electrons": 2, "carriers": "some trapped elsewhere in the film", "lowest_of_the_charges_tried_at_fermi_levels": "unknown, as one charge has no reliable energy", "formation_energy_in_r2scan_ev": 8.78, "correction_included_in_hse06_ev": -0.01, "bonds_of_the_added_C": "O at 1.12 Å", "atoms_with_most_spin": [{"atom": "Ti76", "spin": 0.82, "from_the_added_atom_angstrom": 4.9, "bonds": "O at 1.90, O at 2.00, O at 2.03, O at 2.04, O at 2.12, O at 2.17 Å"}, {"atom": "Ti86", "spin": 0.79, "from_the_added_atom_angstrom": 8.4, "bonds": "O at 1.96, O at 2.02, O at 2.02, O at 2.05, O at 2.06, O at 2.08 Å"}, {"atom": "Ti97", "spin": 0.73, "from_the_added_atom_angstrom": 5.5, "bonds": "O at 1.94, O at 1.94, O at 2.03, O at 2.05, O at 2.06, O at 2.11 Å"}, {"atom": "Ti89", "spin": -0.71, "from_the_added_atom_angstrom": 6.7, "bonds": "O at 2.02, O at 2.04, O at 2.05, O at 2.09, O at 2.10, O at 2.10, O at 2.21 Å"}], "other_minima": [{"uncorrected_energy_over_this_in_hse06_ev": 0.76, "unpaired_electrons": 0}], "unpaired_electrons_tried_in_either_method": [0, 2], "starts": {"HSE06": 6, "r²SCAN": 66}, "largest_force_ev_per_angstrom": 0.013, "relaxed_positions_of_atoms_that_moved_over_0.15_angstrom": {"O2": [8.04, 8.66, 5.39], "O4": [2.41, 8.15, 9.38], "O5": [7.28, 0.28, 5.99], "O7": [0.43, 2.16, 2.53], "O8": [8.71, 2.56, 5.0], "O9": [10.02, 10.65, 6.34], "O10": [10.0, 0.55, 4.24], "O17": [9.93, 8.14, 3.7], "O18": [8.29, 10.96, 8.48], "O19": [2.88, 0.22, 3.68], "O20": [4.0, 3.23, 7.34], "O21": [2.43, 6.11, 7.9], "O22": [8.14, 9.48, 2.68], "O23": [10.1, 6.5, 5.8], "O24": [3.69, 8.64, 3.87], "O25": [3.26, 5.84, 1.11], "O27": [0.24, 3.47, 5.77], "O29": [2.38, 2.59, 11.27], "O31": [6.7, 2.76, 6.79], "O33": [5.9, 4.51, 8.29], "O35": [0.68, 5.6, 4.43], "O36": [1.49, 1.03, 6.0], "O40": [5.0, 2.54, 10.17], "O41": [9.72, 2.1, 7.51], "O42": [9.27, 0.38, 1.79], "O43": [7.58, 2.62, 9.51], "O45": [4.66, 6.58, 9.08], "O46": [5.48, 0.79, 8.48], "O48": [0.68, 8.37, 6.81], "O50": [1.4, 4.4, 2.14], "O53": [0.52, 9.95, 2.09], "O54": [2.47, 7.28, 5.58], "O55": [1.53, -0.31, -0.02], "O56": [1.53, 2.21, 8.61], "O57": [4.72, 3.57, 2.27], "O60": [1.08, 9.53, 4.59], "O63": [3.24, 9.12, 1.43], "O64": [4.9, 5.96, 6.48], "O65": [3.29, 4.49, 9.6], "O66": [4.2, 0.18, 6.22], "O68": [1.53, 7.58, 3.01], "O69": [10.46, 3.68, 10.22], "O71": [7.12, 6.61, 7.04], "Ti74": [9.05, 1.61, 9.06], "Ti75": [3.27, 1.24, 5.05], "Ti76": [2.97, 6.66, -0.73], "Ti77": [0.94, 2.94, 0.96], "Ti79": [9.72, 4.8, 5.01], "Ti81": [5.15, 11.5, 10.14], "Ti82": [0.97, 10.26, 6.29], "Ti83": [3.96, 5.03, 7.93], "Ti84": [4.24, 7.03, 4.94], "Ti85": [9.91, 9.91, 3.07], "Ti88": [4.01, 4.15, 0.6], "Ti89": [9.29, 2.06, 3.04], "Ti91": [1.48, 6.21, 1.83], "Ti92": [8.22, 9.9, 6.58], "Ti93": [6.7, 4.71, 6.5], "Ti94": [3.11, 10.02, -0.21], "Ti95": [8.98, 6.82, 7.22], "Ti96": [10.61, 10.72, 0.26], "Ti97": [1.05, 3.65, 3.9], "Ti98": [7.02, 3.41, 0.33], "Ti102": [5.49, 2.66, 8.19], "Ti104": [6.71, 6.64, 0.29], "Ti105": [10.28, 1.74, 5.78], "Ti106": [2.24, 9.46, 3.03], "Ti107": [7.73, 9.26, 9.38], "C109": [2.38, 12.56, 8.52]}}, {"charge": "−3", "unpaired_electrons": 1, "carriers": "some trapped elsewhere in the film", "lowest_of_the_charges_tried_at_fermi_levels": "unknown, as one charge has no reliable energy", "bonds_of_the_added_C": "O at 1.23, O at 1.29, Ti at 2.03 Å", "atoms_with_most_spin": [{"atom": "Ti95", "spin": 0.83, "from_the_added_atom_angstrom": 5.4, "bonds": "O at 1.91, O at 1.96, O at 1.99, O at 2.07, O at 2.27, O at 2.28, O at 2.70 Å"}, {"atom": "Ti97", "spin": -0.83, "from_the_added_atom_angstrom": 6.0, "bonds": "O at 1.97, O at 2.00, O at 2.01, O at 2.05, O at 2.08, O at 2.12 Å"}, {"atom": "Ti85", "spin": 0.83, "from_the_added_atom_angstrom": 5.9, "bonds": "O at 1.92, O at 2.02, O at 2.06, O at 2.06, O at 2.08, O at 2.17 Å"}, {"atom": "Ti86", "spin": -0.81, "from_the_added_atom_angstrom": 7.6, "bonds": "O at 2.01, O at 2.03, O at 2.05, O at 2.06, O at 2.06, O at 2.08 Å"}], "unpaired_electrons_tried_in_either_method": [1], "starts": {"HSE06": 6, "r²SCAN": 55}, "largest_force_ev_per_angstrom": 0.017, "relaxed_positions_of_atoms_that_moved_over_0.15_angstrom": {"O2": [8.05, 8.4, 5.56], "O5": [7.18, 0.18, 5.91], "O6": [9.34, 9.33, 10.6], "O7": [0.39, 2.25, 2.36], "O9": [9.83, 10.5, 5.87], "O11": [2.79, 9.72, 7.21], "O12": [8.9, 8.59, 7.92], "O14": [4.6, 8.2, 6.81], "O15": [4.5, 9.68, 9.26], "O18": [8.39, 10.96, 8.41], "O20": [3.66, 3.2, 7.46], "O28": [8.05, 3.54, 1.85], "O32": [1.03, 6.46, -0.08], "O37": [6.52, 9.3, 7.77], "O38": [5.84, 7.66, 3.97], "O41": [9.87, 2.06, 7.46], "O42": [9.06, 0.8, 1.72], "O43": [7.73, 2.56, 9.57], "O50": [1.61, 4.38, 1.81], "O53": [0.51, 10.29, 2.43], "O56": [0.87, -0.11, 8.88], "O61": [9.52, 6.0, 8.58], "O64": [4.76, 5.72, 6.57], "O68": [1.37, 7.86, 2.89], "O69": [10.37, 3.59, 9.99], "Ti74": [9.18, 1.6, 9.04], "Ti75": [3.25, 1.43, 5.37], "Ti82": [0.99, 10.22, 6.65], "Ti87": [5.86, 7.46, 8.07], "Ti92": [8.19, 9.86, 6.56], "Ti94": [3.35, 9.97, -0.18], "Ti95": [9.07, 6.9, 6.95], "Ti96": [10.45, 10.95, 0.7], "Ti98": [7.07, 3.47, 0.28], "Ti99": [9.76, 5.29, 10.11], "Ti101": [7.36, -0.08, 2.17], "C109": [1.54, 10.54, 9.52]}}, {"charge": "−4", "unpaired_electrons": 2, "carriers": "some trapped elsewhere in the film", "lowest_of_the_charges_tried_at_fermi_levels": "unknown, as one charge has no reliable energy", "bonds_of_the_added_C": "O at 1.23, O at 1.29, Ti at 2.03 Å", "atoms_with_most_spin": [{"atom": "Ti95", "spin": 0.83, "from_the_added_atom_angstrom": 5.3, "bonds": "O at 1.91, O at 1.94, O at 1.99, O at 2.05, O at 2.30, O at 2.33, O at 2.56 Å"}, {"atom": "Ti85", "spin": 0.83, "from_the_added_atom_angstrom": 5.9, "bonds": "O at 1.93, O at 2.02, O at 2.06, O at 2.06, O at 2.08, O at 2.17 Å"}, {"atom": "Ti97", "spin": -0.82, "from_the_added_atom_angstrom": 6.0, "bonds": "O at 1.96, O at 2.00, O at 2.01, O at 2.05, O at 2.07, O at 2.12 Å"}, {"atom": "Ti86", "spin": -0.82, "from_the_added_atom_angstrom": 7.6, "bonds": "O at 2.01, O at 2.03, O at 2.05, O at 2.05, O at 2.05, O at 2.09 Å"}], "other_minima": [{"uncorrected_energy_over_this_in_hse06_ev": 0.13, "unpaired_electrons": 2}, {"uncorrected_energy_over_this_in_hse06_ev": 0.18, "unpaired_electrons": 2}, {"uncorrected_energy_over_this_in_hse06_ev": 1.43, "unpaired_electrons": 0}], "unpaired_electrons_tried_in_either_method": [0, 2], "starts": {"HSE06": 7, "r²SCAN": 60}, "largest_force_ev_per_angstrom": 0.028, "relaxed_positions_of_atoms_that_moved_over_0.15_angstrom": {"O2": [8.06, 8.4, 5.53], "O6": [9.3, 9.34, 10.58], "O7": [0.36, 2.24, 2.36], "O9": [9.81, 10.5, 5.85], "O11": [2.75, 9.7, 7.2], "O12": [8.9, 8.61, 7.91], "O14": [4.61, 8.25, 6.75], "O15": [4.47, 9.7, 9.23], "O18": [8.37, 10.96, 8.38], "O24": [3.61, 8.59, 3.96], "O28": [8.03, 3.54, 1.82], "O29": [2.2, 2.23, 10.86], "O32": [1.06, 6.42, -0.1], "O38": [5.83, 7.68, 3.94], "O39": [5.66, 10.25, 2.51], "O41": [9.85, 2.06, 7.44], "O42": [9.02, 0.81, 1.69], "O43": [7.73, 2.54, 9.58], "O53": [0.49, 10.28, 2.41], "O56": [0.84, -0.11, 8.86], "O68": [1.38, 7.84, 2.85], "O69": [10.36, 3.58, 9.92], "O72": [6.58, 1.74, 0.99], "Ti74": [9.15, 1.6, 9.03], "Ti76": [2.79, 6.61, -0.58], "Ti78": [0.72, 7.29, 4.66], "Ti82": [0.96, 10.22, 6.63], "Ti92": [8.18, 9.85, 6.55], "Ti94": [3.33, 9.97, -0.2], "Ti95": [9.13, 6.94, 6.95], "Ti96": [10.42, 10.95, 0.69], "Ti98": [7.0, 3.46, 0.26], "Ti99": [9.77, 5.27, 10.08], "Ti101": [7.33, -0.06, 2.16], "Ti106": [2.15, 9.61, 3.15], "C109": [1.51, 10.53, 9.5]}}]}